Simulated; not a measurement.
{"formula": "ScMg3Rh3", "space_group": "Cmmm", "property": "relaxed structure and formation energy", "method": {"name": "r²SCAN", "program": "dft", "known_error": "On alloys and other crystals with few anions or none in our tests, it missed measured formation enthalpies by 0.05 eV per atom and volumes by 1.5% on average. Its competing phases and elements may have used any of our builds. Put on one zero, their energies agreed within 0.13 meV per atom in nine of ten, but about one magnetic run in fifty ended in another state."}, "notes": ["A learned potential took the relaxation's first steps, and DFT finished it. No distortion of lower symmetry was looked for, except any that an order of spins or orbitals brings, so the crystal may be unstable against one.", "The hull is built from a list of measured and predicted phases of these elements, in the same method. Most of those were relaxed by a learned potential and then loosely by DFT, which in a few left the potential's cell as it was.", "In our tests the cohesive energies of 22 transition metals missed by 0.4 eV per atom on average, and a compound carries its elements' errors in proportion.", "The states at the Fermi level are averaged over about 0.1 eV.", "A label such as Mg1 counts that element's sites, in the structure's order.", "The formation energy is relative to hcp Sc (ferromagnetic in r²SCAN, unlike the real metal; the moments lower that metal by about 40 meV per Sc atom), hcp Mg and fcc Rh.", "Our list of phases has no other structure of this formula, so none was compared."], "structure": {"cell": {"a": 8.793, "b": 8.936, "c": 6.185}, "sites": [["Sc", "4i", 0, 0.2371, 0], ["Mg", "4g", 0.2494, 0, 0], ["Mg", "4h", 0.2512, 0, 0.5], ["Mg", "4j", 0, 0.2463, 0.5], ["Rh", "4k", 0, 0, 0.2527], ["Rh", "8m", 0.25, 0.25, 0.2512]], "relaxed_in": "r²SCAN", "before_relaxation": {"source": "a calculated one from the Alexandria database", "space_group": "Cmmm", "cell": {"a": 8.861, "b": 8.968, "c": 6.221}, "sites": [["Sc", "4i", 0, 0.2384, 0], ["Mg", "4g", 0.2503, 0, 0], ["Mg", "4h", 0.2523, 0, 0.5], ["Mg", "4j", 0, 0.2495, 0.5], ["Rh", "4k", 0, 0, 0.2537], ["Rh", "8m", 0.25, 0.25, 0.2518]]}}, "values": {"formation_energy_eV_per_atom": -0.591, "energy_above_hull_meV_per_atom": 71, "cohesive_energy_eV_per_atom": 4.23, "band_gap_eV": 0.0, "states_at_fermi_level_per_eV_per_atom": 0.33, "unenhanced_sommerfeld_coefficient_mJ_per_K2_per_mol_of_atoms": 0.79, "density_g_per_cm3": 5.83, "volume_Å3_per_atom": 17.36, "magnetic_order": "none", "dimensions_of_bonding": 3, "is_polar": false, "nearest_neighbours_Å": {"Sc–Rh": 2.63, "Mg–Rh": 2.68}, "neighbours": {"Sc": "6 Rh (2 at 2.63 and 4 at 2.69 Å) and 6 Mg (2 at 3.05, 2 at 3.09 and 2 at 3.22 Å)", "Mg1": "6 Rh (2 at 2.69 and 4 at 2.72 Å), 4 Sc (2 at 3.05 and 2 at 3.22 Å) and 2 Mg at 3.09 Å", "Mg2": "6 Rh (2 at 2.69 and 4 at 2.71 Å) and 6 Mg (2 at 3.09, 2 at 3.12 and 2 at 3.15 Å)", "Mg3": "6 Rh at 2.68 Å, 2 Sc at 3.09 Å and 4 Mg (2 at 3.12 and 2 at 3.15 Å)", "Rh1": "2 Sc at 2.63 Å, 6 Mg (2 at 2.68 and 4 at 2.69 Å) and 6 Rh (1 at 3.06 and 5 at 3.13 Å)", "Rh2": "6 Mg (2 at 2.68, 2 at 2.71 and 2 at 2.72 Å), 2 Sc at 2.69 Å and 4 Rh (1 at 3.08, 1 at 3.11 and 2 at 3.13 Å) [distorted cuboctahedron]"}, "lowest_mixture_of_other_formulas": [{"formula": "ScMgRh2", "space_group": "Fm-3m", "share_of_atoms": 0.571, "formation_energy_eV_per_atom": -0.838, "structure_is_from": "the Materials Project"}, {"formula": "Mg2Rh", "space_group": "I4/mmm", "share_of_atoms": 0.429, "formation_energy_eV_per_atom": -0.429, "structure_is_from": "the Materials Project"}], "energy_above_that_mixture_meV_per_atom": 71}, "notes_on_the_results": {"notes": ["No lower state came from starting with parallel spins."]}, "run_times": {"relaxation_and_ground_state": ["The learned potential PET-MAD, first guess at the structure, which DFT may not use (14 atoms): 11 s on 4 vCPUs (Intel Xeon).", "r²SCAN single point, 4 runs (14 atoms): from 16 s (36 k-points, spin-polarised) to 37 s (128 k-points, spin-polarised, light settings) on 4 vCPUs (Intel Xeon), summing to 1.7 min.", "r²SCAN single point (14 atoms, 360 k-points): 5 s on 16 vCPUs (AMD EPYC).", "r²SCAN relaxation (14 atoms, 144 k-points, 5 steps): 11 s on 16 vCPUs (Intel Xeon).", "r²SCAN single point with band energies (14 atoms, 200 k-points, bands at 154 k-points): 31 s on 16 vCPUs (Intel Xeon).", "Together these used 20 vCPU-minutes."]}}